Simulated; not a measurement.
{"formula": "LaMn4Al8", "space_group": "I4/mmm", "property": "phonon spectrum", "method": {"name": "harmonic phonons by finite displacements in r²SCAN", "program": "The DFT code for the forces and phonopy 4.13 for the interpolation, with our own scripts for the force constants and sums", "known_error": "In our tests on crystals that r²SCAN makes magnetic metals, the highest optical frequency at Γ, without any longitudinal shift, was typically 4% from the measured one and at worst 19% (12 crystals), but it gave a stable ferromagnet (hcp Co) a large imaginary mode in two programs."}, "notes": ["The force constants are from frozen waves at 4 distinct wavevectors, on a superlattice that is at least 10 Å across.", "The electrons are smeared by 0.15 eV, which weakens any anomaly that comes from the Fermi surface.", "The sums over the modes are given whether or not the crystal survives to each temperature, and leave out anharmonicity, thermal expansion, the electrons' part and the spins' part.", "The k-points can move a metal's low modes far: in our tests a denser mesh raised one by half in one metal, and made a large imaginary one real in another.", "An instability that the Fermi surface causes between the calculated wavevectors could be missed, as could a weak one to a uniform strain.", "The Debye temperature is that of a Debye spectrum with the same mean frequency, and can lie far from the usual one, which rests on the sound waves.", "The dispersion's lines are in the reciprocal axes of the conventional cell, and run from Γ up to the wave that doubles the primitive cell. A point with * is interpolated, which is least sure for the lowest branches, and can make a real mode imaginary.", "Wavevectors q are in the reciprocal axes of the conventional cell. After ≡ comes the shortest equivalent one.", "The remaining notes are on the crystal's structure and ground state.", "A non-collinear magnetic order, of which none was calculated, may be lower.", "r²SCAN can give a metal moments that are too large, or that the real one lacks, and can choose the wrong order."], "caution": "The crystal's structure or ground state is in some doubt; see the notes after the results.", "structure": {"cell": {"a": 9.047, "c": 5.142}, "sites": [["La", "2a", 0, 0, 0], ["Mn", "8f", 0.25, 0.25, 0.25], ["Al", "8i", 0.3462, 0, 0], ["Al", "8j", 0.2736, 0.5, 0]], "relaxed_in": "r²SCAN", "starting_structure": "a calculated one from the Materials Project"}, "values": {"has_imaginary_modes": false, "highest_frequency_cm-1": 380, "optical_frequencies_at_gamma_cm-1": [126, 126, 130, 146, 169, 169, 180, 195, 198, 198, 204, 215, 215, 217, 217, 218, 228, 231, 243, 243, 245, 245, 245, 251, 295, 296, 308, 308, 308, 310, 310, 319, 320, 324, 357, 357], "frequencies_at_zone_boundary_cm-1": {"q = (1/2, 1/2, 0)": [82, 99, 105, 118, 128, 134, 140, 151, 164, 174, 176, 187, 192, 196, 202, 208, 216, 224, 225, 229, 230, 233, 233, 237, 243, 256, 269, 292, 298, 299, 305, 314, 314, 316, 318, 321, 335, 353, 359], "q = (1/2, 0, 1/2)": [93, 107, 115, 137, 149, 151, 160, 165, 167, 174, 179, 189, 191, 192, 203, 212, 212, 213, 225, 227, 232, 234, 235, 247, 256, 258, 263, 276, 285, 292, 293, 296, 298, 310, 315, 322, 340, 341, 350], "q = (0, 0, 1) ≡ (1, 0, 0)": [94, 102, 102, 108, 111, 111, 127, 172, 181, 188, 188, 198, 198, 198, 202, 216, 218, 224, 224, 225, 235, 235, 238, 238, 255, 265, 278, 281, 281, 293, 298, 304, 314, 318, 318, 320, 320, 338, 380]}, "dispersion_cm-1": {"(ζ, 0, 0)": {"ζ = 0": [0, 0, 0, 126, 126, 130, 146, 169, 169, 180, 195, 198, 198, 204, 215, 215, 217, 217, 218, 228, 231, 243, 243, 245, 245, 245, 251, 295, 296, 308, 308, 308, 310, 310, 319, 320, 324, 357, 357], "ζ = 1/2*": [58, 67, 110, 125, 126, 126, 137, 156, 171, 179, 182, 193, 197, 198, 204, 208, 217, 222, 228, 231, 233, 234, 238, 239, 247, 253, 264, 292, 294, 299, 303, 308, 313, 316, 316, 321, 336, 343, 369], "ζ = 1": [94, 102, 102, 108, 111, 111, 127, 172, 181, 188, 188, 198, 198, 198, 202, 216, 218, 224, 224, 225, 235, 235, 238, 238, 255, 265, 278, 281, 281, 293, 298, 304, 314, 318, 318, 320, 320, 338, 380]}, "(ζ, ζ, 0)": {"ζ = 0": [0, 0, 0, 126, 126, 130, 146, 169, 169, 180, 195, 198, 198, 204, 215, 215, 217, 217, 218, 228, 231, 243, 243, 245, 245, 245, 251, 295, 296, 308, 308, 308, 310, 310, 319, 320, 324, 357, 357], "ζ = 1/4*": [49, 60, 78, 125, 127, 128, 136, 171, 178, 179, 179, 188, 194, 200, 207, 211, 216, 220, 223, 229, 230, 239, 239, 239, 244, 251, 261, 297, 298, 298, 302, 311, 312, 317, 318, 322, 330, 355, 358], "ζ = 1/2": [82, 99, 105, 118, 128, 134, 140, 151, 164, 174, 176, 187, 192, 196, 202, 208, 216, 224, 225, 229, 230, 233, 233, 237, 243, 256, 269, 292, 298, 299, 305, 314, 314, 316, 318, 321, 335, 353, 359]}, "(0, 0, ζ)": {"ζ = 0": [0, 0, 0, 126, 126, 130, 146, 169, 169, 180, 195, 198, 198, 204, 215, 215, 217, 217, 218, 228, 231, 243, 243, 245, 245, 245, 251, 295, 296, 308, 308, 308, 310, 310, 319, 320, 324, 357, 357], "ζ = 1/2*": [96, 106, 106, 140, 140, 150, 162, 165, 169, 171, 171, 195, 198, 198, 202, 211, 211, 217, 220, 233, 233, 238, 238, 242, 253, 258, 262, 282, 287, 287, 287, 303, 303, 309, 311, 325, 339, 339, 348], "ζ = 1": [94, 102, 102, 108, 111, 111, 127, 172, 181, 188, 188, 198, 198, 198, 202, 216, 218, 224, 224, 225, 235, 235, 238, 238, 255, 265, 278, 281, 281, 293, 298, 304, 314, 318, 318, 320, 320, 338, 380]}}, "density_of_states": {"bin_width_cm-1": 20, "percent_of_modes": [0, 0, 0, 1, 3, 4, 6, 4, 9, 7, 11, 13, 8, 3, 10, 11, 5, 4, 1]}, "mean_frequency_cm-1": 228, "mean_frequency_by_element_cm-1": {"La": 121, "Mn": 205, "Al": 253}, "debye_temperature_of_the_mean_frequency_K": 437, "widest_gap_cm-1": 0, "zero_point_energy_meV_per_atom": 42.4, "vibrational_free_energy_meV_per_atom": {"50 K": 42, "100 K": 41, "200 K": 29, "298 K": 7, "600 K": -101, "1000 K": -303}, "vibrational_entropy_J_per_K_mol_atoms": {"50 K": 1.1, "100 K": 5.9, "200 K": 17.0, "298 K": 25.4, "600 K": 41.9, "1000 K": 54.4}, "isochoric_heat_capacity_J_per_K_mol_atoms": {"50 K": 3.2, "100 K": 11.4, "200 K": 19.8, "298 K": 22.4, "600 K": 24.3, "1000 K": 24.7}, "isochoric_specific_heat_at_298_K_J_per_g_K": 0.507, "mean_on_site_force_constant_N_per_m": {"La": 135, "Mn": 146, "Al": 108}, "rms_displacement_along_one_axis_at_298_K_Å": {"La": 0.07, "Mn": 0.069, "Al": 0.081}, "rms_displacement_along_one_axis_at_0_K_Å": {"La": 0.033, "Mn": 0.041, "Al": 0.052}, "rms_displacement_by_axis_at_298_K_Å": {"La": {"c": 0.074, "perpendicular to c": 0.068}, "Mn": {"c": 0.071, "perpendicular to c": 0.068}, "Al": {"c": 0.085, "perpendicular to c": 0.079}}}, "ground_state": {"method": "r²SCAN", "program": "dft", "energy_above_hull_meV_per_atom": 17, "magnetic_order": "antiferromagnetic"}, "notes_on_the_results": {"notes": ["The zone's boundary is listed only where a wave doubles the cell. The softest mode there has 44% of its kinetic energy on La, 30% on Al and 27% on Mn, and moves the atoms mostly along c. La moves furthest.", "The spectrum has no gap wider than 6 cm⁻¹.", "The forces are those of its calculated antiferromagnetic order at 0 K.", "The remaining notes are on the crystal's structure and ground state.", "Against the structure on which the magnetic orders were first compared, the lowest one's relaxation strains the crystal by up to 1.7% and shifts atoms by up to 0.04 Å."]}, "run_times": {"this_property": ["r²SCAN single point, 34 runs (spin-polarised): from 14 s (26 atoms, 96 k-points) to 89 s (52 atoms, 48 k-points) on 16 vCPUs, summing to 28 min.", "phonopy, phonon spectrum and thermal properties from given force constants (13 atoms): 2 s on 4 vCPUs (AMD EPYC).", "phonopy, phonon density of states from given force constants (13 atoms): 1 s on 4 vCPUs (AMD EPYC).", "phonopy, phonon dispersion from given force constants (13 atoms): 2 s on 4 vCPUs (AMD EPYC).", "Together these used 7.5 vCPU-hours."]}}